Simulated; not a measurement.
{"formula": "CaYCuAu", "space_group": "Amm2", "property": "electric field gradients and quadrupole couplings", "method": {"name": "r²SCAN", "program": "dft", "known_error": "These runs use's own PAW data, which differ from the ground state's."}, "notes": ["The gradients are for atoms at rest. Vzz is the tensor's principal value of largest size. A coupling is the size of eQVzz/h, for the isotope's tabulated quadrupole moment Q (Stone, IAEA, INDC(NDS)-0833, 2021).", "Spin–orbit coupling is left out, which can move the gradients at and beside Au. In our tests it moved some heavy elements' by next to nothing, and Bi's in Bi₂Se₃ by over half."], "caution": "Some of these results are doubtful; see the notes after them.", "values": {"sites": {"Ca": {"Vzz_1e21_V_per_m2": -0.91, "asymmetry": 0.48, "isotope": "43Ca", "quadrupole_coupling_size_MHz": 0.901, "highest_NQR_line_MHz": 0.188}, "Y": {"Vzz_1e21_V_per_m2": -1.57, "asymmetry": 0.51}, "Cu": {"Vzz_1e21_V_per_m2": -2.98, "asymmetry": 0.51, "isotope": "63Cu", "quadrupole_coupling_size_MHz": 15.9, "highest_NQR_line_MHz": 8.28}, "Au": {"Vzz_1e21_V_per_m2": 16.6, "asymmetry": 0.0, "Vzz_axis": "along b", "isotope": "197Au", "quadrupole_coupling_size_MHz": 220, "highest_NQR_line_MHz": 110}}}, "structure": {"cell": {"a": 4.456, "b": 3.909, "c": 10.737}, "sites": [["Ca", "2a", 0, 0, 0], ["Y", "2b", 0.5, 0, 0.2811], ["Cu", "2a", 0, 0, 0.7192], ["Au", "2b", 0.5, 0, 0.5699]], "relaxed_in": "r²SCAN", "starting_structure": "a calculated one from the Alexandria database"}, "ground_state": {"method": "r²SCAN", "program": "dft", "energy_above_hull_meV_per_atom": 58, "magnetic_order": "none"}, "notes_on_the_results": {"notes": ["By Löwdin's projections in the DFT code, Au's d orbitals hold 9.64 electrons, and dxy + dx²−y² − (dxz + dyz)/2 − dz² is −0.01, with z along the axis of Vzz. These counts move charge from anions to cations, so they compare only between sites with like neighbours, and to about 0.03 electron. A positive imbalance makes Vzz more positive, but uneven p orbitals, which aren't counted, often outweigh it.", "The gradient at Au is less sure than the known error says. Those of linear gold(I) were 11 to 38% too small, and those of square-planar gold(III) up to 1.9 mm/s off, most of all where the measured one is near zero.", "At Ca, Y and Cu, a coarser mesh of k-points may change the gradient by up to a quarter, or by 0.04 × 10²¹ V/m² where it is small."]}, "run_times": {"this_property": ["r²SCAN single point with electric field gradients (4 atoms, 11,172 k-points): 42 s on 16 vCPUs (Intel Xeon).", "r²SCAN single point with electric field gradients on a coarser k-mesh as a check (4 atoms, 4,224 k-points): 83 s on 4 vCPUs (Intel Xeon).", "r²SCAN single point (4 atoms, 2,352 k-points): 57 s on 4 vCPUs (AMD EPYC).", "Together these used 21 vCPU-minutes."]}}